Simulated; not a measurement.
{"formula": "Sr3PN", "space_group": "Pm-3m", "property": "dielectric response", "method": {"name": "r²SCAN perturbation theory for the field, and r²SCAN+rVV10 finite displacements for the vibrations, at 0 K", "program": "dft", "known_error": "In our tests against measurements, in r²SCAN, electronic permittivities of main-group and closed-shell compounds were typically 4% too high (65 crystals), and static ones over 40 were from 6 to 130% too high, the largest worst (8, mostly measured at room temperature)."}, "notes": ["In our tests on crystals that have gaps under 1.5 eV and no Pb or Bi, the electronic permittivity was up to 40% off.", "The indices and the reflectance, at normal incidence, hold well below the gap and above the vibrations, and the polarisability is by Clausius and Mossotti's relation.", "Tensors have x along a and y in the plane of a and b, and a Born tensor is that of the atom at its site's listed position, with a row for each direction of the field.", "The listed frequencies are harmonic, at Γ and transverse, with each degenerate set given once. Stability away from Γ wasn't calculated."], "caution": "Some of these results are doubtful; see the notes after them.", "values": {"static_permittivity": 73.5, "electronic_permittivity": 7.34, "ionic_permittivity": 66.2, "refractive_index": 2.71, "principal_refractive_indices": [2.71, 2.71, 2.71], "birefringence": 0.0, "reflectance_below_the_gap": 0.212, "electronic_polarisability_Å3_per_formula_unit": 20.6, "static_permittivity_tensor": [[73.5, 0, 0], [0, 73.5, 0], [0, 0, 73.5]], "electronic_permittivity_tensor": [[7.34, 0, 0], [0, 7.34, 0], [0, 0, 7.34]], "born_charges_e": [{"site": "Sr", "mean": 2.55, "tensor": [[2.68, 0, 0], [0, 2.48, 0], [0, 0, 2.48]]}, {"site": "P", "mean": -3.32}, {"site": "N", "mean": -4.32}], "infrared_active_frequencies_cm-1": [69, 179, 293], "permittivity_that_each_adds": [60.9, 0.0, 5.22], "other_optical_frequencies_cm-1": [45], "highest_polar_longitudinal_frequency_cm-1": 408}, "structure": {"cell": {"a": 5.03}, "sites": [["Sr", "3c", 0, 0.5, 0.5], ["P", "1a", 0, 0, 0], ["N", "1b", 0.5, 0.5, 0.5]], "relaxed_in": "r²SCAN+rVV10", "starting_structure": "a calculated one from the Materials Project"}, "ground_state": {"method": "r²SCAN+rVV10", "program": "dft", "energy_above_hull_meV_per_atom": 61, "magnetic_order": "none"}, "notes_on_the_results": {"notes": ["The least direct gap is only 0.76 eV in r²SCAN+rVV10, whose gaps are usually too narrow, so the electronic permittivity and the figures that grow with it may be too large. In our tests r²SCAN's ε∞ was 7% above measurement in GaAs, but 29% in Cu₂O, whose band edge has d states.", "Of the 66.2 that the ions add to the mean permittivity, 60.9 comes from the vibration at 69 cm⁻¹ (kinetic energy 75% P and 22% Sr). The polar vibrations' mean frequency, weighted by what each adds and taken over inverse squares, is 72 cm⁻¹.", "The lowest optical vibration's kinetic energy is 100% Sr, and the highest one's 88% N and 10% Sr.", "The structure's symmetry forbids piezoelectricity.", "The remaining notes are on the crystal's structure and ground state.", "The crystal lies 61 meV per atom above another structure of this formula, one from our own calculations in space group Pnma.", "At its size, the gap in r²SCAN+rVV10 is typically 20 to 40% too narrow, by our tests, and can be under half the real one."]}, "run_times": {"this_property": ["r²SCAN+rVV10 finite-difference Γ-point phonons with their ground state, 2 runs (5 atoms): 30 s (500 k-points) and 52 s (1,372 k-points) on 16 vCPUs (Intel Xeon).", "r²SCAN DFPT permittivity and Born charges with their ground state (5 atoms, 500 k-points, further k-points of its own for the field's response): 21 s on 16 vCPUs (Intel Xeon).", "Together these used 27 vCPU-minutes."]}}